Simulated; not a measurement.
{"subject": "A step of wet etching: the Ga–N bond of [Ga(OH)₃–NH₂]⁻, attacked in water by water, with 3 further water molecules", "context": "The cluster is a free molecule that stands for one site of GaN in an alkali, with no lattice to hold it. A metal starts with at most four neighbours here, fewer than it has in many solids, and so may react far more easily than its film. Its levels include its uptake of water, which is taken to be fast, so they aren't like for like with a nonmetal's. It can take up only the case's own few waters, which it shares with any second metal, so it may still have too few. The etchant is met in rinses and every aqueous bath. Clusters and etchants are crossed systematically, so this needn't be a workable etch, and one step's rate isn't a film's etch rate.", "cluster_smiles": "[OH][Ga-:1]([OH])([OH])[NH2:2]", "etchant_smiles": "[OH2:3]", "numbered_atoms": "1 is the centre, 2 leaves it, and 3 or an atom like it attacks. Protons on N, O, S and halogens are free to move, so the names are of the starting forms.", "total_charge": -1, "method": {"search": "A learned potential (OrbMol-v2), with a correction for the solvent that we fitted to DFT, searched at random for the complexes, intermediates and saddles, with protons passing directly or by way of the other molecules. It kept only paths on which the named etchant breaks the named bond, though a water may bind the centre too, and which leave the cluster's other bonds whole. So an attack by another of the molecules, on another bond or on a capping group may be faster. Most of that search ran on a quicker network that we taught to copy the potential, which then refined the lowest. A second search tried more of the waters on each metal, and other ways of sharing them and their protons, at the minima and saddles of the likelier paths, and a third did so again at those that then seemed to decide the barrier. DFT converged those that seemed clearly lower, and ωB97M-V chose among them. B3LYP-D4 binds each of a metal's ligands about 10 kJ/mol more weakly than ωB97M-V. That, and its liking for H₃O⁺, were then allowed for in choosing those forms, the paths and the side wells. All structures are closed shells, so no path by way of radicals, or of the solid's own electrons and holes, was searched.", "structures_and_vibrations": "B3LYP-D4 in PySCF, in a C-PCM continuum of water with SMD's radii (but at least 2 Å for metals), then converged the lowest candidates, followed each saddle downhill to both its ends by relaxations in short steps, and gave the vibrations, by differences of its forces. Its basis is def2-SVP on H to F, and def2-TZVP on heavier atoms without the main groups' f functions, with diffuse functions on N, chalcogens and halogens. Every structure, vibration and energy here is from DFT or beyond. ", "energies": "Final energies are single points by PySCF, in the def2-TZVPD basis with density fitting, in SMD's continuum of water at 25 °C, with SMD18's radii for Br and I and at least 2 Å for each metal. Elements past Kr have def2's scalar-relativistic core potentials, and there is no other relativity, no spin–orbit coupling and no counterpoise correction. The second continuum is C-PCM, with 1.2 times the van der Waals radii (1.32 Å for H, and at least 2.4 Å for metals) and no surface tensions. The values in a vacuum are on the same structures. There most ions with two or more negative charges don't bind their last electrons, which only the basis holds in. CCSD(T) is a composite estimate of its basis limit in a vacuum, with ωB97M-V's solvation energy added: Hartree–Fock in quadruple zeta, MP2's correlation extrapolated from triple and quadruple zeta (both by PySCF), and Psi4's DLPNO-CCSD(T) less its local MP2 in triple zeta, with its normal cut-offs, but for a tight one on pairs and looser ones on triples. The bases are jun-cc-pV(n+d)Z for H, B to F and Al to Cl, cc-pwCVnZ for the d block, and aug-cc-pwCVnZ less its highest diffuse shell for the heavier p block, with core potentials from Cu on. The d block's outer cores and the heavier p block's d shells are correlated, and other cores are frozen. On 14 small reactions of ours, the local approximation was 0.014 eV (0.6% of their mean size) from canonical CCSD(T) on average, and at most 0.04 eV (3%), and bound every complex a little too weakly.", "charges_and_bond_orders": "Charges, Wiberg's bond orders (both in intrinsic atomic orbitals) and frontier levels are ωB97M-V's in SMD. Atoms are numbered by their lines in that point's own structure, and angles are in degrees.", "free_energies": "A free energy adds to each method's energy the zero-point and thermal terms of a rigid rotor and harmonic oscillator, with Grimme's free-rotor entropy for soft modes, at 1 mol/L. Each state is the lowest arrangement that was found for it, with no symmetry number or entropy of conformers, so values are for one bond. Changes of conformer and of hydrogen bonds, the moves of protons away from an intermediate's centre or within the reactants' and products' complexes, and a metal's uptake of water are all taken to be fast.", "barriers_and_rates": "The barrier is the largest rise in free energy along the path, from the separate reactants, their complex, or any intermediate that is reached before that rise's top. B3LYP-D4, with estimated thermal terms, judges which minima off the path are so reached. But where such a minimum seemed deep enough to raise the barrier, and its way in lay within about 30 kJ/mol of that top, ωB97M-V at 25 °C settles it for all methods. Every method's barrier is along the path that is lowest by ωB97M-V, which needn't be its own lowest. Rates are Eyring's, with no tunnelling or recrossing. The continuum is that of pure water at 25 °C at every temperature, which is a rough stand-in for a hot or concentrated bath, and its own entropy is counted in the energy. Bringing molecules together costs a gas's entropy here, so a barrier from the separate reactants probably grows too fast with temperature, by roughly 15 kJ/mol in 100 K, and these rates give no reliable activation energy."}, "known_errors": "These calculations missed their check against measurements, in every method. On 31 measured rates of molecules in water, ωB97M-V's barriers are 13 kJ/mol (17%) off on average, which is over a hundredfold in rate. It orders 49 of 53 clearly different pairs of molecules' rates rightly, but its differences are about as far off as the measured ones are large. Against 19 etch rates of Si, Ge and their compounds, each taken as one site's barrier, it's 27 kJ/mol (30%) off, and orders only 16 of 21 clear pairs rightly, so it doesn't predict selectivities. Its 22 activation energies are 30 kJ/mol (51%) too low on average. No molecule tested an oxidation, fluoride's attack on Si, or any bond of Si or Ge but Si–O, and nothing tested HfO₂, ZrO₂, a low-k film or any III–V compound but AlN. For metals, ωB97M-V's barriers are 15 kJ/mol (29%) too low on average for eight exchanges on dissolved Al and Ga. Against nine etch rates of metals' oxides they are 44 (54%) too low, and order only 8 of 14 clear pairs rightly. In our own tests, three new searches in place of the one, with an earlier and less thorough way of following them up, moved 102 barriers by 4 kJ/mol (6%) on average, 13 of them by over 10, and by at most 26. Converging and vibrating the structures again in a triple-zeta basis on every atom moved 21 smaller cases' barriers by 1.2 kJ/mol (1.4%) on average, and by at most 4. The forces leave out the grid's response. Adding it, on a finer grid, moved 34 structures' free energies by 0.3 kJ/mol on average (0.4% of a typical barrier), and by at most 3.", "separate_reactants": {"about": "The zero of every level is the cluster alone at 1 mol/L, and the etchant together with its waters at 13.8 mol/L, which is pure water's 55.3 shared among such clusters, each in the continuum. Its metal has taken up no more water there, so the other levels include any that it then binds.", "cluster": {"centre": "Ga2", "centre's_charge": 1.28, "centre's_neighbours": [{"atoms": "Ga2–N1", "group": "NH₂, which leaves", "length_ang": 1.895, "bond_order": 0.75, "charge": -1.07, "hydrogen_bonds_accepted": 0}, {"atoms": "Ga2–O3", "group": "OH", "length_ang": 1.881, "bond_order": 0.62, "charge": -0.98, "hydrogen_bonds_accepted": 0, "angle_from_the_leaving_atom": 112}, {"atoms": "Ga2–O4", "group": "OH", "length_ang": 1.887, "bond_order": 0.61, "charge": -0.98, "hydrogen_bonds_accepted": 0, "angle_from_the_leaving_atom": 119}, {"atoms": "Ga2–O5", "group": "OH", "length_ang": 1.885, "bond_order": 0.62, "charge": -0.98, "hydrogen_bonds_accepted": 0, "angle_from_the_leaving_atom": 106}], "highest_filled_eV": -9.081, "lowest_empty_eV": 0.634}, "etchant_with_its_waters": {"molecules": "4 H₂O", "highest_filled_eV": -11.552}}, "mechanism": "hydrolysis, in which the metal's uptake of water isn't counted as a step of its own", "lowest_path_found": [{"point": "the reactants' complex", "molecules": "GaH₇NO₄⁻ + 3 H₂O", "free_energy_at_25_C_kJ_per_mol": {"ωB97M-V": -33.1, "PBE0-D3(BJ)": -31.4, "r²SCAN-D4": -45.9, "LC-ωPBE-D3(BJ)": -29.8, "ωB97M-V in C-PCM": -31.3}, "energy_without_thermal_terms_by_ωB97M-V_kJ_per_mol": -96.6, "centre": "Ga2", "centre's_charge": 1.26, "centre's_neighbours": [{"atoms": "Ga2–N5", "group": "NH₃, which leaves", "length_ang": 2.157, "bond_order": 0.35, "charge": -0.77, "hydrogen_bonds_accepted": 0}, {"atoms": "Ga2–O1", "group": "OH", "length_ang": 1.911, "bond_order": 0.56, "charge": -0.92, "hydrogen_bonds_accepted": 1, "angle_from_the_leaving_atom": 85}, {"atoms": "Ga2–O3", "group": "OH", "length_ang": 1.893, "bond_order": 0.63, "charge": -0.97, "hydrogen_bonds_accepted": 0, "angle_from_the_leaving_atom": 87}, {"atoms": "Ga2–O4", "group": "OH", "length_ang": 1.916, "bond_order": 0.56, "charge": -0.91, "hydrogen_bonds_accepted": 1, "angle_from_the_leaving_atom": 85}, {"atoms": "Ga2–O6", "group": "OH", "length_ang": 1.971, "bond_order": 0.51, "charge": -0.93, "hydrogen_bonds_accepted": 1, "angle_from_the_leaving_atom": 175}]}, {"point": "saddle 1", "what": "Between the two ends of its descents, Ga2–N5 breaks.", "unstable_mode_per_cm": "93i", "that_mode_mostly_changes": ["Ga2–N5"], "free_energy_at_25_C_kJ_per_mol": {"ωB97M-V": -28.1, "PBE0-D3(BJ)": -27.4, "r²SCAN-D4": -36.4, "LC-ωPBE-D3(BJ)": -25.3, "ωB97M-V in C-PCM": -33.5}, "energy_without_thermal_terms_by_ωB97M-V_kJ_per_mol": -79.7, "centre": "Ga2", "centre's_charge": 1.3, "centre's_neighbours": [{"atoms": "Ga2–N5", "group": "NH₃, which leaves", "length_ang": 2.925, "bond_order": 0.12, "charge": -0.83, "hydrogen_bonds_accepted": 0}, {"atoms": "Ga2–O1", "group": "OH", "length_ang": 1.874, "bond_order": 0.6, "charge": -0.91, "hydrogen_bonds_accepted": 1, "angle_from_the_leaving_atom": 76}, {"atoms": "Ga2–O3", "group": "OH", "length_ang": 1.891, "bond_order": 0.59, "charge": -0.91, "hydrogen_bonds_accepted": 1, "angle_from_the_leaving_atom": 176}, {"atoms": "Ga2–O4", "group": "OH", "length_ang": 1.863, "bond_order": 0.66, "charge": -0.95, "hydrogen_bonds_accepted": 0, "angle_from_the_leaving_atom": 79}, {"atoms": "Ga2–O6", "group": "OH", "length_ang": 1.876, "bond_order": 0.6, "charge": -0.91, "hydrogen_bonds_accepted": 1, "angle_from_the_leaving_atom": 75}]}, {"point": "the products' complex", "molecules": "GaH₄O₄⁻ + NH₃ + 3 H₂O", "free_energy_at_25_C_kJ_per_mol": {"ωB97M-V": -39.5, "PBE0-D3(BJ)": -44.9, "r²SCAN-D4": -50.4, "LC-ωPBE-D3(BJ)": -38.9, "ωB97M-V in C-PCM": -46.1}, "energy_without_thermal_terms_by_ωB97M-V_kJ_per_mol": -92.8, "centre": "Ga2", "centre's_charge": 1.34, "centre's_neighbours": [{"atoms": "Ga2–N5", "group": "NH₃, which leaves", "length_ang": 4.697, "bond_order": 0, "charge": -0.84, "hydrogen_bonds_accepted": 1}, {"atoms": "Ga2–O1", "group": "OH", "length_ang": 1.862, "bond_order": 0.67, "charge": -0.95, "hydrogen_bonds_accepted": 0}, {"atoms": "Ga2–O3", "group": "OH", "length_ang": 1.866, "bond_order": 0.62, "charge": -0.91, "hydrogen_bonds_accepted": 1}, {"atoms": "Ga2–O7", "group": "OH", "length_ang": 1.869, "bond_order": 0.62, "charge": -0.91, "hydrogen_bonds_accepted": 1}, {"atoms": "Ga2–O9", "group": "OH", "length_ang": 1.871, "bond_order": 0.61, "charge": -0.91, "hydrogen_bonds_accepted": 1}]}], "barrier": {"at_25_C_kJ_per_mol": {"ωB97M-V": 5.0, "PBE0-D3(BJ)": 4.1, "r²SCAN-D4": 9.5, "LC-ωPBE-D3(BJ)": 4.5, "ωB97M-V in C-PCM": 0.0}, "range_over_the_methods_kJ_per_mol": 9.5, "by_ωB97M-V_it_runs": "from the reactants' complex to saddle 1", "its_parts_by_ωB97M-V_kJ_per_mol": {"energy_in_a_vacuum": 3.4, "the_continuum": 13.4, "zero_point_energy": -7.6, "thermal_enthalpy": 2.3, "minus_T_times_entropy": -6.6}, "the_same_rise_by_the_structures'_B3LYP-D4_kJ_per_mol": 4.6}, "rates": [{"celsius": 25, "barrier_by_ωB97M-V_kJ_per_mol": 5.0, "log10_of_the_rate_per_second_in_pure_water": {"ωB97M-V": 11.9, "PBE0-D3(BJ)": 12.1, "r²SCAN-D4": 11.1, "LC-ωPBE-D3(BJ)": 12.0, "ωB97M-V in C-PCM": 12.8}}, {"celsius": 80, "barrier_by_ωB97M-V_kJ_per_mol": 4.1, "log10_of_the_rate_per_second_in_pure_water": {"ωB97M-V": 12.3, "PBE0-D3(BJ)": 12.4, "r²SCAN-D4": 11.6, "LC-ωPBE-D3(BJ)": 12.3, "ωB97M-V in C-PCM": 12.9}}, {"celsius": 160, "barrier_by_ωB97M-V_kJ_per_mol": 2.9, "log10_of_the_rate_per_second_in_pure_water": {"ωB97M-V": 12.6, "PBE0-D3(BJ)": 12.7, "r²SCAN-D4": 12.1, "LC-ωPBE-D3(BJ)": 12.7, "ωB97M-V in C-PCM": 13.0}}], "net_reaction": {"about": "That bond's reaction with the neutral reagent, between separate molecules in the continuum with no explicit water, each at 1 mol/L but for water, which is pure. Against eight measured equilibria, ωB97M-V's net reactions are 28 kJ/mol (109%) too favourable for the four in which HF replaces a borate's OH, and 6 (47%) off on average for the rest.", "smiles": "O + [NH2][Ga-]([OH])([OH])[OH] >> N + [OH][Ga-]([OH])([OH])[OH]", "free_energy_at_25_C_kJ_per_mol": {"ωB97M-V": -49.8, "PBE0-D3(BJ)": -48.8, "r²SCAN-D4": -52.5, "LC-ωPBE-D3(BJ)": -49.7, "CCSD(T)": -48.1, "ωB97M-V in C-PCM": -51.3}, "energy_without_thermal_terms_by_ωB97M-V_kJ_per_mol": -41.8}, "starts_in_the_search": 11331, "series": ["[M(OH)₃–NH₂]⁻, in which what changes is the element M", "[Ga(OH)₃–NH₂]⁻ with each etchant"], "structures_ang": {"the separate cluster": ["N -1.449 0.869 -0.218", "Ga 0.121 -0.171 -0.019", "O 0.009 -1.823 -0.913", "O 1.743 0.442 -0.763", "O 0.337 -0.415 1.838", "H -1.610 1.182 -1.177", "H -1.454 1.707 0.367", "H -0.821 -2.273 -0.698", "H 1.946 1.335 -0.451", "H 1.178 -0.852 2.033"], "the reactants' complex": ["O -0.133 0.710 1.691", "Ga 0.920 0.784 0.099", "O 2.196 2.167 -0.113", "O 0.459 -0.222 -1.465", "N -0.559 2.187 -0.605", "O 2.138 -0.593 0.811", "O -2.134 -0.713 -1.622", "O 0.495 -2.737 1.105", "O -1.966 -1.214 1.138", "H -1.496 1.776 -0.615", "H 3.062 1.850 0.181", "H 0.916 -1.075 -1.434", "H -0.603 3.021 -0.015", "H -0.363 2.504 -1.558", "H 2.845 -0.784 0.177", "H 1.127 -1.974 0.990", "H -1.141 -0.549 -1.617", "H -2.259 -1.502 -2.169", "H -0.388 -2.311 1.111", "H 0.369 0.235 2.369", "H -1.354 -0.463 1.367", "H -2.130 -1.095 0.176"], "saddle 1": ["O -1.075 -0.751 0.941", "Ga -0.958 0.089 -0.731", "O -1.452 1.879 -0.374", "O -2.197 -0.495 -1.994", "N 0.009 -2.627 -1.226", "O 0.791 0.317 -1.368", "O 0.701 0.485 2.580", "O 2.570 -0.337 0.601", "O 0.173 2.988 1.431", "H -0.488 -3.517 -1.145", "H -2.378 1.955 -0.099", "H -2.060 -1.439 -2.156", "H 0.882 -2.734 -0.704", "H 0.276 -2.533 -2.208", "H 0.943 1.254 -1.563", "H 1.961 -0.117 -0.151", "H 0.031 -0.014 2.042", "H 0.589 1.411 2.266", "H 2.041 -0.077 1.386", "H -0.846 -1.682 0.803", "H 0.926 3.338 0.931", "H -0.441 2.606 0.738"], "the products' complex": ["O 2.275 2.721 -1.401", "Ga 1.084 1.385 -0.888", "O -0.019 1.840 0.547", "O -2.413 0.517 0.555", "N -0.631 -1.373 2.507", "O -1.484 -1.263 -1.461", "O 2.119 -0.081 -0.365", "O 0.550 -2.260 0.159", "O -0.153 0.989 -2.235", "H -0.793 -1.709 -0.914", "H -1.564 1.025 0.594", "H -2.225 -0.167 -0.125", "H -0.012 -0.796 3.081", "H -1.365 -0.755 2.147", "H 0.452 1.793 1.392", "H -1.010 -0.474 -1.829", "H 1.169 -1.516 -0.052", "H 2.860 -0.233 -0.969", "H 1.809 3.462 -1.815", "H 0.153 -1.997 1.039", "H -1.078 -2.042 3.137", "H 0.276 0.931 -3.102"]}, "run_times": ["search by a learned potential (OrbMol-v2) plus a model of solvation, 5 runs (12 to 22 atoms): 147 to 837 s each on 16 vCPUs (AMD EPYC, Intel Xeon).", "convergence of saddles, with the descents to their ends, by B3LYP-D4 in C-PCM water, in PySCF (22 atoms): 460 s on 8 vCPUs (AMD EPYC).", "relaxation of the lowest candidates by B3LYP-D4 in C-PCM water, in PySCF, 2 runs (22 atoms): 279 to 289 s each on 8 vCPUs (AMD EPYC).", "vibrations by B3LYP-D4 in C-PCM water, in PySCF, 3 runs (22 atoms): 502 to 523 s each on 16 vCPUs (AMD EPYC, Intel Xeon).", "def2-TZVPD single points in PySCF, in four functionals in SMD water, and in ωB97M-V also in C-PCM and a vacuum, 8 runs (3 to 22 atoms): 14 to 648 s each on 4 vCPUs (AMD EPYC).", "search by a learned potential (OrbMol-v2) plus a model of solvation, 4 runs (3 to 10 atoms): 10 to 221 s each on 4 vCPUs (AMD EPYC).", "relaxation of the lowest candidates by B3LYP-D4 in C-PCM water, in PySCF, 5 runs (3 to 12 atoms): 17 to 133 s each on 4 vCPUs (AMD EPYC, Intel Xeon).", "vibrations by B3LYP-D4 in C-PCM water, in PySCF, 5 runs (3 to 12 atoms): 7 to 235 s each on 4 vCPUs (AMD EPYC, Intel Xeon)."]}